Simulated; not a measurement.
{"material": "amorphous SiO₂/largely crystalline HfO₂ with an oxide layer of 75% B and 25% Ce", "family": "dipole layers between amorphous silica and largely crystalline hafnia", "design": {"dopant": "B", "codopant": "Ce", "share": 25}, "added_cations_1e14_per_cm2": {"B": 5.44, "Ce": 1.81}, "method": "Learned potentials made this structure. NEP89 quenched the two films, and PET-MAD relaxed them, and then, with every mass set to 25 u, melted the middle of the stack at 5000 K, held it at 3200 K for 4.5 ps, cooled it to 1400 K in 9 ps and then to 100 K, and relaxed it. r²SCAN at 500 eV (PAW, Γ point, dipole correction) then relaxed it for up to 12 steps, towards 0.12 eV/Å. Atoms tagged 0 stayed where the potentials put them, and those tagged 2 moved as one body. The undoped stacks' and crystalline oxides' values were calculated beforehand in the DFT code, with the same PAW files. A threshold shift is the vacuum step of a blank, which is the same stack with a layer of HfO₂, less this stack's.", "check_against_measurements": "This method missed its check: for six elements, differences between mean shifts were 0.32 V off, where 0.25 was allowed and predicting no change gives 0.44. That supports a large change's direction, and not its size. The other quantities are unchecked. No measured shift was compared for B. No measured shift was compared for Ce.", "limits": "There is no silicon channel, gate metal or fixed charge, and the layer was put at the interface by hand. The potentials have no explicit long-range electrostatics. PET-MAD's energies favour large dipoles more than r²SCAN's do, so it probably exaggerates differences between layers. The slab's free faces can set its gap. The melt's height is fixed by an assumed volume for each oxide, which the added thickness mostly repeats.", "note": "This is one small glass. Its step scatters from glass to glass by 0.6 to 1.2 V, depending on the layer, so only the mean of many is a prediction. A state's shares are as the DFT code divides it among the atoms, and another division would give other shares.", "zero_of_the_shifts": "The blank only adds HfO₂ to HfO₂, which should shift nothing, yet its vacuum step lies 0.26 ± 0.05 V from that of the stack with no layer, for an unknown cause. So the zero of these shifts is unsure by about that much, and those from the blank were mostly more negative than the measured ones.", "threshold_shift_of_all_cells_V": {"mean": -0.508, "standard_error": 0.073, "cells": 122, "mean_from_the_stack_with_no_layer": -0.241}, "r2SCAN": {"vacuum_step_hafnia_less_silica_eV": -1.082, "slab_gap_eV": 1.289, "highest_filled_state_shares": {"O": 0.96, "Si": 0.0, "Hf": 0.04, "B": 0.0, "Ce": 0.0}, "lowest_empty_state_shares": {"O": 0.04, "Si": 0.0, "Hf": 0.0, "B": 0.0, "Ce": 0.96}, "threshold_shift_V": 0.027, "largest_force_left_eV_per_angstrom": 0.411, "dopants": {"B": {"effective_coordination_number": 2.95, "oxygen_bond_angstrom": 1.369, "share_of_its_oxygens_on_Si": 0.06, "share_of_its_oxygens_on_Hf": 0.81}, "Ce": {"effective_coordination_number": 3.98, "oxygen_bond_angstrom": 2.163, "share_of_its_oxygens_on_Si": 0.6, "share_of_its_oxygens_on_Hf": 0.3}}, "Si_O_Si_bridges": 45, "oxygens_on_one_Si": 8, "O_O_bonds": 0}, "structure_from_the_learned_potentials": {"cell_angstrom": [10.5, 10.5, 29.0], "elements": "O Si O O O Si Si Si Si O O Si O O Si O O Si O O O Si O O O O O Si Si Si O O O O O Si O Si O Si O O O Si Si O O O Si Si O O Si O Si O O O O O O Si O O Si O O O O O O Si Hf O O Hf O Hf O Hf O O Hf O Hf O O O O O Hf Hf Hf O O Hf O O O Hf O Hf O Hf O O O O Hf Hf Hf Hf O Hf O O O Hf O O O O O Hf O Hf O O O O Hf O O O O Hf O O O O O Hf O O O B Ce O O O O B O O O O B Ce B B O B O O O", "tags": "000101101000011110101101111000110100010111000001100111101000011001010111222211211122221111112221221122221111221112222112212122111112211121222211111111111111111111111", "positions_angstrom": [[9.705, 2.914, 5.32], [5.353, 4.503, 6.731], [2.316, 9.972, 5.845], [6.304, 3.739, 10.533], [0.91, 6.389, 7.661], [9.454, 7.366, 11.951], [4.401, 9.658, 11.855], [0.956, 6.766, 6.062], [1.971, 7.603, 11.416], [6.154, 0.969, 7.926], [7.594, 1.298, 5.758], [10.492, 2.656, 8.47], [0.578, 3.699, 7.375], [9.282, 7.065, 10.364], [4.917, 3.593, 9.675], [1.658, 7.504, 9.864], [1.3, 10.097, 10.707], [9.18, 1.547, 6.097], [4.787, 10.279, 10.358], [6.654, 5.392, 6.352], [1.284, 3.595, 11.549], [3.29, 0.327, 14.6], [1.204, 1.643, 8.848], [4.411, 0.095, 15.79], [8.548, 8.693, 12.297], [3.698, 4.404, 15.46], [8.566, 4.251, 11.292], [7.882, 5.614, 7.357], [3.874, 9.891, 6.382], [2.011, 6.292, 8.846], [8.956, 6.229, 12.975], [6.819, 6.387, 10.601], [5.508, 2.968, 6.214], [2.303, 6.105, 11.918], [10.183, 0.298, 5.747], [0.75, 9.684, 6.31], [4.953, 0.424, 5.679], [7.796, 7.273, 9.654], [9.308, 1.839, 7.695], [2.499, 4.665, 11.193], [9.548, 0.097, 9.695], [4.01, 4.23, 10.842], [0.666, 5.363, 5.238], [6.073, 1.426, 6.361], [3.725, 6.947, 6.544], [9.153, 5.271, 6.512], [5.13, 4.514, 8.352], [2.027, 4.911, 9.609], [10.04, 3.424, 11.544], [10.303, 4.247, 6.054], [4.221, 5.457, 6.086], [9.961, 3.468, 9.753], [0.681, 0.09, 9.316], [7.497, 0.352, 11.5], [7.851, 3.685, 9.915], [3.804, 10.355, 7.946], [7.832, 2.095, 9.693], [2.442, 7.147, 5.608], [4.506, 8.368, 6.307], [0.769, 9.697, 7.944], [0.193, 8.203, 5.844], [7.223, 9.274, 11.499], [5.83, 8.916, 12.232], [7.91, 7.113, 8.008], [4.909, 0.551, 8.895], [0.52, 7.884, 12.218], [7.689, 4.542, 8.578], [4.466, 2.089, 9.344], [3.37, 6.848, 8.14], [4.031, 0.139, 13.099], [7.308, 8.797, 9.947], [8.627, 1.053, 10.59], [0.953, 6.572, 23.323], [0.944, 2.57, 21.755], [0.953, 5.095, 21.939], [4.451, 1.318, 23.336], [8.045, 3.858, 17.847], [0.722, 0.59, 19.902], [2.702, 5.421, 23.755], [0.959, 4.958, 19.559], [1.072, 4.317, 15.189], [8.943, 8.47, 17.603], [6.2, 3.981, 22.229], [6.203, 0.17, 23.762], [0.949, 1.315, 23.335], [7.949, 10.348, 21.941], [7.122, 3.384, 13.426], [5.025, 5.265, 18.407], [4.196, 2.523, 17.711], [1.39, 8.268, 17.514], [10.473, 8.747, 16.312], [4.439, 3.662, 19.358], [7.951, 6.571, 23.326], [4.447, 7.819, 21.748], [0.951, 10.35, 21.934], [2.414, 3.309, 16.581], [2.7, 2.612, 23.71], [7.946, 2.571, 21.75], [10.456, 0.164, 17.602], [8.342, 10.374, 18.357], [6.203, 7.861, 23.703], [7.95, 1.32, 23.334], [4.452, 10.346, 21.947], [2.701, 3.979, 22.234], [9.713, 3.918, 20.13], [10.457, 7.189, 15.135], [2.921, 1.923, 14.837], [1.448, 1.325, 12.806], [6.2, 9.233, 22.231], [9.7, 9.236, 22.22], [9.928, 5.377, 14.656], [1.595, 3.085, 13.679], [1.529, 4.52, 17.777], [4.451, 6.566, 23.33], [2.694, 7.864, 23.701], [9.693, 2.615, 23.712], [7.946, 7.821, 21.741], [1.185, 7.994, 19.439], [2.2, 9.69, 19.993], [9.702, 5.426, 23.753], [4.45, 5.095, 21.94], [2.234, 6.436, 19.772], [9.701, 7.866, 23.691], [5.659, 1.311, 16.783], [4.447, 2.567, 21.75], [2.699, 9.232, 22.226], [9.967, 9.324, 20.032], [10.071, 6.592, 19.436], [7.594, 0.226, 16.353], [6.251, 3.624, 20.146], [8.214, 7.493, 19.432], [9.702, 0.171, 23.751], [6.201, 5.42, 23.754], [6.859, 1.369, 18.484], [6.533, 6.482, 19.829], [8.046, 2.868, 19.567], [2.696, 0.169, 23.754], [7.212, 9.217, 19.454], [7.95, 5.098, 21.938], [0.953, 7.82, 21.737], [6.198, 2.612, 23.705], [9.699, 3.983, 22.234], [0.796, 1.99, 16.215], [9.268, 1.249, 19.592], [9.639, 1.802, 11.645], [3.974, 4.698, 14.174], [0.394, 10.237, 12.894], [10.141, 3.797, 13.185], [8.084, 1.408, 14.315], [7.231, 6.077, 17.692], [1.511, 1.715, 18.424], [6.184, 5.908, 18.666], [2.643, 3.827, 20.155], [9.476, 10.118, 14.951], [1.927, 9.895, 14.61], [3.152, 4.163, 13.142], [7.911, 4.972, 17.111], [6.633, 5.19, 12.455], [7.158, 2.443, 14.389], [0.726, 1.298, 17.342], [5.025, 5.479, 13.755], [8.38, 0.405, 15.213], [8.448, 5.091, 15.874], [3.205, 8.548, 11.83], [6.28, 2.505, 15.438]]}, "structure_after_r2SCAN": {"cell_angstrom": [10.5, 10.5, 29.0], "elements": "O Si O O O Si Si Si Si O O Si O O Si O O Si O O O Si O O O O O Si Si Si O O O O O Si O Si O Si O O O Si Si O O O Si Si O O Si O Si O O O O O O Si O O Si O O O O O O Si Hf O O Hf O Hf O Hf O O Hf O Hf O O O O O Hf Hf Hf O O Hf O O O Hf O Hf O Hf O O O O Hf Hf Hf Hf O Hf O O O Hf O O O O O Hf O Hf O O O O Hf O O O O Hf O O O O O Hf O O O B Ce O O O O B O O O O B Ce B B O B O O O", "tags": "000101101000011110101101111000110100010111000001100111101000011001010111222211211122221111112221221122221111221112222112212122111112211121222211111111111111111111111", "positions_angstrom": [[9.705, 2.914, 5.32], [5.353, 4.503, 6.731], [2.316, 9.972, 5.845], [6.346, 3.773, 10.521], [0.91, 6.389, 7.661], [9.554, 7.44, 11.845], [4.464, 9.682, 11.863], [0.956, 6.766, 6.062], [2.05, 7.633, 11.385], [6.154, 0.969, 7.926], [7.594, 1.298, 5.758], [10.492, 2.656, 8.47], [0.578, 3.699, 7.375], [9.352, 7.154, 10.265], [4.948, 3.596, 9.682], [1.711, 7.541, 9.841], [1.421, 10.149, 10.654], [9.18, 1.547, 6.097], [4.839, 10.284, 10.361], [6.654, 5.392, 6.352], [1.228, 3.672, 11.602], [3.418, 0.418, 14.626], [1.204, 1.643, 8.848], [4.579, 0.201, 15.777], [8.585, 8.685, 12.257], [3.944, 4.533, 15.269], [8.59, 4.257, 11.305], [7.882, 5.614, 7.357], [3.874, 9.891, 6.382], [2.011, 6.292, 8.846], [9.169, 6.243, 12.822], [6.887, 6.443, 10.569], [5.508, 2.968, 6.214], [2.329, 6.156, 11.947], [10.183, 0.298, 5.747], [0.75, 9.684, 6.31], [4.953, 0.424, 5.679], [7.841, 7.34, 9.621], [9.308, 1.839, 7.695], [2.534, 4.673, 11.281], [9.607, 0.086, 9.776], [4.022, 4.25, 10.811], [0.666, 5.363, 5.238], [6.073, 1.426, 6.361], [3.725, 6.947, 6.544], [9.153, 5.271, 6.512], [5.13, 4.514, 8.352], [2.01, 4.948, 9.675], [10.042, 3.45, 11.607], [10.303, 4.247, 6.054], [4.221, 5.457, 6.086], [9.928, 3.456, 9.748], [0.715, 0.101, 9.295], [7.547, 0.363, 11.556], [7.904, 3.679, 9.906], [3.804, 10.355, 7.946], [7.845, 2.076, 9.728], [2.442, 7.147, 5.608], [4.506, 8.368, 6.307], [0.769, 9.697, 7.944], [0.193, 8.203, 5.844], [7.261, 9.291, 11.491], [5.881, 8.917, 12.233], [7.91, 7.113, 8.008], [4.909, 0.551, 8.895], [0.587, 7.994, 12.127], [7.689, 4.542, 8.578], [4.483, 2.089, 9.36], [3.37, 6.848, 8.14], [4.102, 0.152, 13.116], [7.334, 8.855, 9.924], [8.66, 1.063, 10.633], [1.459, 6.899, 23.095], [1.45, 2.897, 21.527], [1.458, 5.422, 21.711], [4.957, 1.645, 23.107], [8.47, 4.134, 17.63], [1.232, 0.991, 19.723], [3.208, 5.748, 23.527], [1.408, 5.334, 19.364], [1.353, 4.678, 15.017], [9.339, 8.72, 17.467], [6.706, 4.308, 22.001], [6.708, 0.497, 23.533], [1.455, 1.642, 23.106], [8.454, 10.675, 21.712], [6.998, 3.419, 13.344], [5.404, 5.472, 18.234], [4.521, 2.709, 17.613], [1.76, 8.631, 17.292], [10.844, 9.038, 16.068], [4.914, 3.863, 19.22], [8.457, 6.898, 23.097], [4.953, 8.146, 21.519], [1.457, 10.677, 21.705], [2.757, 3.495, 16.464], [3.205, 2.939, 23.481], [8.452, 2.898, 21.521], [10.574, 0.475, 17.058], [8.756, 10.634, 18.187], [6.709, 8.188, 23.475], [8.456, 1.646, 23.105], [4.958, 10.673, 21.718], [3.207, 4.306, 22.005], [10.184, 4.239, 19.912], [10.671, 7.445, 14.94], [3.097, 2.025, 14.811], [1.626, 1.389, 12.74], [6.706, 9.56, 22.003], [10.206, 9.563, 21.991], [10.177, 5.608, 14.526], [1.546, 3.105, 13.771], [1.808, 4.714, 17.601], [4.957, 6.893, 23.102], [3.2, 8.191, 23.472], [10.199, 2.942, 23.483], [8.452, 8.148, 21.512], [1.638, 8.37, 19.205], [2.694, 10.075, 19.748], [10.208, 5.753, 23.525], [4.956, 5.422, 21.712], [2.699, 6.801, 19.449], [10.207, 8.193, 23.462], [5.914, 1.357, 16.763], [4.953, 2.894, 21.522], [3.205, 9.559, 21.997], [10.514, 9.784, 19.795], [10.514, 6.96, 19.311], [7.782, 0.317, 16.221], [6.76, 3.946, 19.938], [8.586, 7.725, 19.228], [10.208, 0.498, 23.523], [6.707, 5.746, 23.525], [7.257, 1.614, 18.373], [6.868, 6.772, 19.665], [8.527, 3.159, 19.344], [3.202, 0.496, 23.526], [7.669, 9.477, 19.36], [8.456, 5.425, 21.71], [1.459, 8.147, 21.508], [6.704, 2.939, 23.476], [10.205, 4.31, 22.006], [0.904, 2.393, 15.861], [9.797, 1.589, 19.264], [9.695, 1.813, 11.671], [4.021, 4.779, 13.952], [0.546, 10.323, 12.752], [10.106, 3.774, 13.27], [8.138, 1.518, 14.18], [7.584, 6.337, 17.549], [1.806, 1.833, 17.941], [6.529, 6.165, 18.519], [3.098, 4.141, 19.928], [9.574, 10.236, 14.67], [1.978, 10.056, 14.695], [3.138, 4.137, 13.034], [8.219, 5.241, 16.921], [6.712, 5.264, 12.403], [7.195, 2.516, 14.321], [0.892, 1.56, 16.913], [4.951, 5.628, 13.418], [8.5, 0.504, 15.038], [8.613, 5.369, 15.637], [3.256, 8.594, 11.828], [6.44, 2.612, 15.454]]}, "run_times": ["melt and quench of 2 cells with the learned potential PET-MAD, 64 runs (165 atoms): 2,127 to 4,550 s each on 4 vCPUs (AMD EPYC, Intel Xeon).", "r²SCAN relaxation, 126 runs (165 atoms): 375 to 9,217 s each on 16 vCPUs (AMD EPYC, Intel Xeon).", "HSE06 single point, 3 runs (165 atoms): 893 to 955 s each on 16 vCPUs (Intel Xeon).", "r²SCAN relaxation, with no result as it passed its time limit: 21,604 s on 16 vCPUs (Intel Xeon)."]}